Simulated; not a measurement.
{"formula": "BaY2MnS5", "space_group": "I4/mcm", "property": "lattice thermal conductivity", "of": {"temperature_K": 300}, "method": {"name": "the phonons' Boltzmann equation with three-phonon, four-phonon and isotope scattering but none by spins, and wave-like tunnelling between branches, on forces from r²SCAN", "program": "The DFT code, phono3py 4.13 and FourPhonon 1.3, with our own scripts for the force constants", "known_error": "In our test of r²SCAN near 300 K on 7 crystals with such strongly damped phonons, it was typically a factor of 1.4 from the measured value, and mostly too low. None of those was a metal or a magnet, or held hydrogen."}, "notes": ["The crystal is taken as perfectly ordered, and any mixing of its elements on one kind of site, as in a solid solution, would usually lower the conductivity, and greatly if their masses differ widely.", "The conductivity is a mean over directions, for the perfect lattice as it is at 0 K, whether or not that survives to this temperature.", "The force constants were fitted to the forces in 66 randomly displaced supercells, with Born charges found by perturbation theory with PBEsol+U, on the crystal as relaxed in that, with a U of 3.9 eV on Mn.", "The forces are those of the antiferromagnetic state that was calculated, at 0 K. Heat that the spins carry is left out, and so is their scattering of phonons. That scattering would lower the lattice's part, above all where the spins are disordered. In our test at 300 K, MnF₂, MnO and MnTe, and NiO and Fe₂O₃ with a U, came out at 0.7 to 1.4 times their measured conductivities, but Cr₂O₃ at 3.4 times.", "The strongest bonds set the cubic forces' share, which says little of a loosely held atom.", "The carriers' medians are weighted by the heat that each mode carries, and that of the free path needn't be the product of the other two. These medians follow whichever modes still carry the heat, so more scattering can raise them.", "Branches are counted from the lowest at each wavevector.", "The phonons' mesh has 490 wavevectors, and a listed mode's share of the heat is that of all its equivalent wavevectors together. The modes nearest Γ also stand for the longer waves that the mesh misses, so their shares, and those of the lowest frequencies, depend on the mesh.", "Tunnelling between branches is in the conductivity, and is left out of the shares of the heat and of the medians.", "An element's sites are numbered in the order in which the structure lists them.", "The heat capacity and the diffusivity too are the vibrations' alone.", "Wavevectors q are in the reciprocal axes of the conventional cell.", "The remaining notes are on the crystal's structure and ground state.", "r²SCAN can choose the wrong magnetic order, or give one to a crystal that really has none."], "caution": "Some of these results are doubtful; see the notes after them.", "values": {"conductivity_W_per_m_K": 1.2, "conductivity_by_axis_W_per_m_K": {"a": 1.2, "b": 1.2, "c": 1.1}, "isotopically_pure_conductivity_W_per_m_K": 1.2, "conductivity_in_100_nm_grains_W_per_m_K": 1.0, "conductivity_by_axis_within_one_100_nm_grain_W_per_m_K": {"a": 1.0, "b": 1.0, "c": 0.96}, "frequency_below_which_heat_is_carried_in_100_nm_grains_cm-1": {"50%": 49, "90%": 176}, "percent_of_heat_by_the_lowest_three_branches_in_100_nm_grains": 62, "lattice_thermal_diffusivity_mm2_per_s": 0.68, "isochoric_heat_capacity_MJ_per_m3_K": 1.7, "heat_carriers": {"median_free_path_nm": 11, "median_speed_km_per_s": 2.5, "median_lifetime_ps": 4.3, "percent_of_heat_capacity_that_carries_half_the_heat": 0.63}, "frequency_below_which_heat_is_carried_cm-1": {"50%": 44, "90%": 154}, "percent_of_heat_by_frequency_cm-1": {"0 to 25": 19, "25 to 50": 41, "50 to 75": 12, "75 to 100": 8, "100 to 125": 5, "125 to 150": 5, "150 to 175": 2, "175 to 200": 2, "200 to 225": 2, "over 225": 4}, "percent_of_heat_by_branch": {"1": 20, "2": 25, "3": 23, "4": 2, "5": 1, "6": 1, "7 to 54": 27}, "modes_that_carry_the_most_heat": [{"branch": 3, "at": "q = (1/7, 0, 0)", "equivalent_wavevectors": 4, "frequency_cm-1": 30, "speed_km_per_s": 4.8, "lifetime_ps": 14, "percent_of_heat": 6.5}, {"branch": 2, "at": "q = (1/7, 0, 0)", "equivalent_wavevectors": 4, "frequency_cm-1": 19, "speed_km_per_s": 3.0, "lifetime_ps": 24, "percent_of_heat": 4.3}, {"branch": 3, "at": "q = (0, 0, 1/5)", "equivalent_wavevectors": 2, "frequency_cm-1": 26, "speed_km_per_s": 5.1, "lifetime_ps": 22, "percent_of_heat": 4.1}, {"branch": 1, "at": "q = (1/7, 0, 1/5)", "equivalent_wavevectors": 8, "frequency_cm-1": 22, "speed_km_per_s": 2.8, "lifetime_ps": 16, "percent_of_heat": 4.0}, {"branch": 3, "at": "q = (1/7, 0, 1/5)", "equivalent_wavevectors": 8, "frequency_cm-1": 38, "speed_km_per_s": 4.5, "lifetime_ps": 5.2, "percent_of_heat": 3.3}, {"branch": 2, "at": "q = (1/7, 0, 1/5)", "equivalent_wavevectors": 8, "frequency_cm-1": 23, "speed_km_per_s": 2.9, "lifetime_ps": 12, "percent_of_heat": 3.2}, {"branch": 3, "at": "q = (1/7, 1/7, 0)", "equivalent_wavevectors": 4, "frequency_cm-1": 45, "speed_km_per_s": 4.6, "lifetime_ps": 8.2, "percent_of_heat": 3.0}, {"branch": 3, "at": "q = (1/7, 1/7, 1/5)", "equivalent_wavevectors": 8, "frequency_cm-1": 49, "speed_km_per_s": 4.3, "lifetime_ps": 5.1, "percent_of_heat": 2.8}], "heat_capacity_weighted_anharmonic_linewidth_percent_of_frequency": 5.4, "cubic_forces_at_classical_thermal_displacements_percent_of_harmonic": 18, "four_phonon_percent_of_heat_carrying_phonons_scattering": 11, "tunnelling_percent_of_conductivity": 29}, "structure": {"cell": {"a": 7.721, "c": 13.65}, "sites": [["Ba", "4a", 0, 0, 0.25], ["Y", "8h", 0.1621, 0.6621, 0], ["Mn", "4b", 0, 0.5, 0.25], ["S", "4c", 0, 0, 0], ["S", "16l", 0.1508, 0.6508, 0.3706]], "relaxed_in": "r²SCAN", "starting_structure": "a guess, made by putting other elements into another crystal's structure, and relaxing or resizing it with learned potentials"}, "ground_state": {"method": "r²SCAN", "program": "dft", "energy_above_hull_meV_per_atom": 78, "magnetic_order": "antiferromagnetic"}, "notes_on_the_results": {"notes": ["The conductivity would be 11% higher without four-phonon scattering, and unchanged in the relaxation-time approximation.", "Our own correction for the longest sound waves, which phono3py's mesh samples poorly, gives 11% of the conductivity.", "The grains' walls are taken to scatter every phonon. The conductivity in grains includes 0.33 W/(m K) of tunnelling, which was calculated again with the walls' scattering added to the modes' widths. The values by axis within one grain include tunnelling.", "Tunnelling isn't calculated again for the mean values without four-phonon scattering and with one isotope of each element, but is held at 0.33 W/(m K).", "By the fitted force constants, the lowest optical mode at Γ is 61 cm⁻¹, moving the atoms mostly along c, with 92% of its kinetic energy on Ba; and the lowest mode of the waves that double the cell, at the zone-boundary point q = (0, 0, 1), is 49 cm⁻¹, moving the atoms mostly perpendicular to c, with 46% of its kinetic energy on Y, 26% on S (22% on S2), 14% on Ba and 13% on Mn. A mode can be low because its atoms are heavy, so these shares needn't show which atom is held most loosely.", "At 300 K its phonons are strongly damped. Heat then also shifts their frequencies, which is left out, and can change the value by a third or more.", "A separate calculation of its harmonic spectrum, by frozen waves, found no imaginary mode at its own wavevectors.", "The remaining notes are on the crystal's structure and ground state.", "Without a U, the gap in r²SCAN of a compound with moments on an open d shell can be several times too narrow."]}, "run_times": {"this_property": ["Drawing of randomly displaced supercells: 2 s on 4 vCPUs (Intel Xeon).", "r²SCAN single point, 70 runs (spin-polarised): from 11 s (54 atoms, 4 k-points) to 98 s (90 atoms, 12 k-points) on 16 vCPUs, summing to 37 min.", "PBEsol+U single point, 2 runs (18 atoms, spin-polarised): 15 s (3×3×3 k-mesh) and 43 s (5×5×5 k-mesh) on 4 vCPUs (Intel Xeon).", "PBEsol+U relaxation (18 atoms, 3×3×3 k-mesh, spin-polarised, 6 steps): 30 s on 4 vCPUs (Intel Xeon).", "PBEsol+U single point with band energies, 3 runs (18 atoms, 5×5×5 k-mesh, spin-polarised): from 17 s (bands at 17 k-points) to 30 s (bands at 41 k-points) on 16 vCPUs, summing to 66 s.", "PBEsol+U DFPT permittivity and Born charges with their ground state (18 atoms, 75 k-points, further k-points of its own for the field's response, spin-polarised): 78 s on 16 vCPUs (AMD EPYC).", "phono3py and FourPhonon, phonon Boltzmann transport with three-phonon scattering and randomly sampled four-phonon processes, after a fit of force constants to given forces (18 atoms, 490 three-phonon q-points): 3.4 min on 16 vCPUs (AMD EPYC).", "Together these used 11 vCPU-hours."]}}